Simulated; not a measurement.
{"formula": "Rb6TcF12", "space_group": "P-1", "property": "relaxed structure and formation energy", "method": {"name": "r²SCAN", "program": "dft", "known_error": "On oxides and halides in our tests, it missed measured formation enthalpies by 0.07 eV per atom and volumes by 1% on average. Its competing phases and elements may have used any of our builds. Put on one zero, their energies agreed within 0.13 meV per atom in nine of ten, but about one magnetic run in fifty ended in another state."}, "notes": ["The hull is built from a list of measured and predicted phases of these elements, in the same method. Most of those were relaxed by a learned potential and then loosely by DFT, which in a few left the potential's cell as it was.", "In our tests the cohesive energies of 22 transition metals missed by 0.4 eV per atom on average, and a compound carries its elements' errors in proportion.", "The density takes Tc's mass number as 98.", "The states at the Fermi level are averaged over about 0.1 eV.", "A label such as Rb1 counts that element's sites, in the structure's order.", "The formation energy is relative to bcc Rb, hcp Tc and F₂ molecules.", "Our list of phases has no other structure of this formula, so none was compared.", "Technetium has no stable isotope, so this crystal is radioactive.", "Without a U, r²SCAN can turn an insulating oxide or halide with moments into a metal.", "r²SCAN can give a metal moments that are too large, or that the real one lacks, and can choose the wrong order."], "caution": "Some of these results are doubtful; see the notes after them.", "structure": {"cell": {"a": 7.816, "b": 7.877, "c": 7.921, "alpha": 99.85, "beta": 100.27, "gamma": 99.94}, "sites": [["Rb", "2i", 0.1457, 0.3308, 0.5873], ["Rb", "2i", 0.3333, 0.6061, 0.1467], ["Rb", "2i", 0.4197, 0.8476, 0.6711], ["Tc", "1a", 0, 0, 0], ["F", "2i", 0.0154, 0.9229, 0.7685], ["F", "2i", 0.085, 0.2314, 0.9841], ["F", "2i", 0.1732, 0.6016, 0.414], ["F", "2i", 0.2365, 0.9682, 0.0745], ["F", "2i", 0.3996, 0.5775, 0.8278], ["F", "2i", 0.4067, 0.1612, 0.6007]], "relaxed_in": "r²SCAN", "before_relaxation": {"source": "a calculated one from the Alexandria database", "space_group": "R-3", "cell": {"a": 12.199, "c": 11.262}, "sites": [["Rb", "18f", 0.0236, 0.2335, 0.6408], ["Tc", "3a", 0, 0, 0], ["F", "18f", 0.0173, 0.1358, 0.9032], ["F", "18f", 0.0171, 0.2252, 0.3947]]}}, "values": {"formation_energy_eV_per_atom": -2.561, "energy_above_hull_meV_per_atom": 102, "cohesive_energy_eV_per_atom": 3.68, "band_gap_eV": 0.0, "states_at_fermi_level_per_eV_per_atom": 0.79, "unenhanced_sommerfeld_coefficient_mJ_per_K2_per_mol_of_atoms": 1.86, "density_g_per_cm3": 3.01, "volume_Å3_per_atom": 24.33, "magnetic_order": "ferromagnetic", "kind_of_order_is_decided_in_this_method": false, "net_moment_μB_per_formula_unit": 2.95, "dimensions_of_bonding": 3, "is_polar": false, "nearest_neighbours_Å": {"Tc–F": 1.86, "Rb–F": 2.62}, "neighbours": {"Rb1": "6 F (4 at 2.62 to 2.73, 1 at 3.08 and 1 at 3.46 Å) [1 more F at 3.79 Å]", "Rb2": "6 F (4 at 2.65 to 2.74 and 2 at 3.16 to 3.19 Å) [1 more F at 3.75 Å]", "Rb3": "6 F (5 at 2.64 to 3.02 and 1 at 3.51 Å) [1 more F at 3.77 Å]", "Tc": "6 F (4 at 1.86 and 2 at 1.91 Å) [TcF₆ octahedron]", "F1": "1 Tc at 1.86 Å and 2 Rb at 3.08 and 3.51 Å", "F2 and F4": "1 Tc at 1.86 to 1.91 Å and 2 Rb at 3.02 to 3.46 Å", "F3, F5 and F6": "4 Rb at 2.62 to 2.75 Å"}, "lowest_mixture_of_other_formulas": [{"formula": "RbF", "space_group": "Fm-3m", "share_of_atoms": 0.474, "formation_energy_eV_per_atom": -2.87, "structure_is_from": "the Materials Project"}, {"formula": "RbTcF8", "space_group": "P4/nmm", "share_of_atoms": 0.263, "formation_energy_eV_per_atom": -2.228, "structure_is_by_analogy": true}, {"formula": "Rb2TcF7", "space_group": "Pmmn", "share_of_atoms": 0.263, "formation_energy_eV_per_atom": -2.723, "structure_is_by_analogy": true}], "energy_above_that_mixture_meV_per_atom": 102}, "notes_on_the_results": {"notes": ["DFT reaches this structure both by itself and after a learned potential has taken the relaxation's first steps. No distortion of lower symmetry was looked for, except any that an order of spins or orbitals brings, so the crystal may be unstable against one.", "The crystal's relaxation began in space group R-3 with 19 atoms in the primitive cell, and didn't keep that symmetry.", "The magnetic order is undecided, since the lowest states are too close to rank with confidence.", "The starting structure's symmetry leaves electrons in a partly filled degenerate level, so strains that split it were tried too, and led to this state.", "Any gap is under 0.05 eV. Its Fermi level lies less than 0.1 eV below a gap of about 0.4 eV, with 1 hole between them for every 19 atoms."]}, "run_times": {"relaxation_and_ground_state": ["The learned potential PET-MAD, first guess at the structure, which DFT may not use (19 atoms): 12 s on 4 vCPUs (AMD EPYC).", "r²SCAN single point, 3 runs (19 atoms, spin-polarised): from 28 s (3×3×3 k-mesh) to 93 s (28 k-points, light settings) on 4 vCPUs (Intel Xeon), summing to 2.6 min.", "r²SCAN single point, 4 runs (spin-polarised): from 14 s (19 atoms, 4×4×4 k-mesh, light settings) to 1.8 min (19 atoms, 176 k-points) on 16 vCPUs (Intel Xeon), summing to 2.8 min.", "r²SCAN single point, 2 runs (38 atoms, 140 k-points, spin-polarised): 26 to 60 min each on 32 vCPUs (Intel Xeon).", "r²SCAN relaxation, 3 runs (19 atoms, spin-polarised): from 2.0 min (54 k-points, 5 steps) to 4.7 min (176 k-points, 8 steps) on 16 vCPUs (Intel Xeon), summing to 11 min.", "r²SCAN relaxation (38 atoms, 60 k-points, spin-polarised, 12 steps): 55 min on 32 vCPUs (Intel Xeon).", "r²SCAN single point (19 atoms, 54 k-points, light settings): 17 s on 4 vCPUs (Intel Xeon).", "r²SCAN single point, 13 runs (spin-polarised): from 12 s (19 atoms, 28 k-points, light settings) to 3.1 min (38 atoms, 140 k-points) on 16 vCPUs (Intel Xeon), summing to 9.8 min.", "r²SCAN relaxation, 5 runs (spin-polarised): from 2.5 min (19 atoms, 245 k-points, 2 steps) to 14 min (38 atoms, 60 k-points, 13 steps) on 16 vCPUs (Intel Xeon), summing to 29 min.", "r²SCAN single point with band energies, 2 runs (19 atoms, 245 k-points, spin-polarised): 2.1 min (bands at 81 k-points) and 4.0 min (bands at 308 k-points) on 16 vCPUs (Intel Xeon).", "Together these used 91 vCPU-hours."]}}